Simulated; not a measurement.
{"formula": "ThS3", "space_group": "Cmcm", "property": "refractive index and optical absorption", "method": {"name": "r²SCAN+rVV10 by independent particles, moved to HSE06's gap, without excitons, local fields, phonons or spin–orbit coupling", "program": "dft", "known_error": "In our tests on 54 crystals with direct gaps over 1.2 eV, it missed the refractive index measured below the gap by 3% on average, while Abbe numbers were about a quarter too high, and absorption near the edge was often only half the measured."}, "notes": ["Local fields would lower the index and the absorption most for light polarised perpendicular to its layers. In our tests on four layered semiconductors, that index less the one within the layers was 0.2 to 0.6 too high, so a large birefringence may be half the real one, and a small one many times too small or of the wrong sign.", "The onsets share the error of HSE06's gap. In our tests on 150 semiconductors to which it gave 1 to 4 eV, HSE06 missed the measured gap by 0.3 eV on average, and was up to about 1 eV too narrow in ionic ones.", "The remaining notes are on the crystal's structure and ground state.", "The gap in r²SCAN+rVV10 is typically 20 to 30% too narrow, by our tests."], "caution": "The crystal's structure or ground state is in some doubt; see the notes after the results.", "values": {"refractive_index_at_long_wavelengths": 2.39, "electronic_permittivity": 5.72, "refractive_index_at_589_nm": 2.51, "refractive_index_at_589_nm_by_polarisation": {"along a": 2.63, "along b": 2.38, "along c": 2.52}, "birefringence_at_long_wavelengths": 0.224, "birefringence_at_589_nm": 0.249, "abbe_number": null, "onset_of_direct_absorption_at_1_per_μm_eV": 3.23, "onset_above_band_gap_eV": 0.63, "onset_of_direct_absorption_at_10_per_μm_eV": 3.79, "direct_absorption_at_589_nm_per_μm": 0, "efficiency_of_an_ideal_solar_cell_0.5_μm_thick_by_direct_absorption_percent": 3.1}, "structure": {"cell": {"a": 5.46, "b": 18.671, "c": 4.149}, "sites": [["Th", "4c", 0, 0.1721, 0.25], ["S", "4c", 0, 0.722, 0.25], ["S", "8g", 0.192, 0.9149, 0.25]], "relaxed_in": "r²SCAN+rVV10", "starting_structure": "a calculated one from the Alexandria database"}, "ground_state": {"method": "r²SCAN+rVV10", "program": "dft", "energy_above_hull_meV_per_atom": 52, "magnetic_order": "none"}, "notes_on_the_results": {"notes": ["Every transition is moved up by 0.54 eV, which makes the least direct gap 2.66 eV, as in HSE06. The band gap in HSE06 is 2.61 eV, and without phonons nothing is absorbed between the two.", "The transition across r²SCAN+rVV10's least direct gap, at Γ, is forbidden or nearly so: its Kane energy 2|p|²/m is under 0.01 eV. The first transition at that point whose mean Kane energy is 1 eV or more lies 1.96 eV higher.", "Direct absorption that is under 1 per μm, but can still matter in a thick piece, begins at the least direct gap of 2.66 eV.", "Some polarisation reaches 1 per μm at 3.01 eV, and at 3.32 eV all of them do, a spread of 0.30 eV. By axis, it is first reached at 3.32 eV along a, 3.01 eV along b and 3.29 eV along c. In between, the strongest absorption falls back to 0.91 per μm, at 3.16 eV.", "Up to 10 eV, the mean ε₂, smoothed by 0.1 eV, has peaks of 9.6 at 5.1 eV, 9.6 at 6.4 eV, 8.5 at 7.4 eV and 7.7 at 8.4 eV.", "The mean index rises by 0.1027 from 656 to 486 nm, for an Abbe number of 14.7, which doesn't count, since the crystal absorbs at or near those wavelengths.", "Sunlight (AM1.5G) offers 5.0 mA/cm² above the band gap of 2.61 eV, of which a film 500 nm thick on a mirror, with no reflection at its front, absorbs 1.5 by direct transitions. With only the radiative loss of a perfect absorber with that gap, a film's efficiency would be 3.1%.", "The remaining notes are on the crystal's structure and ground state.", "Another structure of this formula, one built by analogy with a form of US₃, in space group P2_1/m, lies 10 meV per atom below the crystal."]}, "run_times": {"this_property": ["HSE06 single point with band energies (8 atoms, 60 k-points, bands at 3 k-points): 17 s on 16 vCPUs (Intel Xeon).", "r²SCAN+rVV10 single point with independent-particle optics (8 atoms, 80 k-points, 40-point k-mesh for the optics, 93 bands, k·p interpolation between the k-points): 62 s on 4 vCPUs (Intel Xeon).", "r²SCAN+rVV10 single point with independent-particle optics (8 atoms, 80 k-points, 1 k-point for the optics, 39 empty bands): 25 s on 4 vCPUs (Intel Xeon).", "Together these used 10 vCPU-minutes."]}}